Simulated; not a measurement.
{"formula": "K4TlPu3O12", "space_group": "I4/m", "property": "magnetic ground state among collinear orders", "method": {"name": "r²SCAN+U (U = 1 eV on Pu)", "program": "dft", "known_error": "Our tests don't give its error for the magnetic order of a compound of Np or Pu, and it can choose the wrong order, or give one to a crystal that really has none."}, "notes": ["The moments are spins alone, and a site's is that within a sphere whose radius is about 0.4 of its atom's shortest bond.", "A label such as Pu1 counts that element's sites, in the structure's order.", "The values with spin–orbit coupling rest on a further run, with no atom moved and the spins started along c. All the others leave it out. A small change in an actinide's spin doesn't show that the coupling matters little.", "The moments on plutonium are the spins alone, without the orbital moment, which opposes the spin and is usually as large or larger. The real moments on plutonium, and their order, may be quite different, or they may vanish.", "With spin–orbit coupling a gap in r²SCAN+U is usually too narrow, so it needn't be nearer the real one than the gap without.", "With a U, an order of the f orbitals can distort a crystal far more than it really does."], "caution": "Some of these results are doubtful; see the notes after them.", "values": {"magnetic_order": "ferromagnetic", "kind_of_order_is_decided_in_this_method": true, "net_moment_μB_per_formula_unit": 5.0, "magnetisation_T": 0.18, "site_moments_μB": {"Pu1": 1.19, "Pu2": 1.77, "O1": -0.07, "O4": -0.1, "O2": -0.06, "O3": -0.1}, "with_spin_orbit": {"sizes_of_spin_moments_μB": {"Pu": {"from": 1.13, "to": 1.6}}, "net_spin_moment_μB_per_formula_unit": 4.69}, "without_it_on_the_same_k_points": {"sizes_of_spin_moments_μB": {"Pu": {"from": 1.19, "to": 1.77}}, "net_spin_moment_μB_per_formula_unit": 5.0}, "list_of_orders": [{"order": "parallel spins", "energy_meV_per_magnetic_atom": 0}, {"order": "spins opposed in none of the Pu1–Pu2 pairs at 4.32 Å, half of the Pu2–Pu2 pairs at 4.39 Å and none at 6.11 Å", "energy_meV_per_magnetic_atom": 1.1}, {"order": "spins opposed in half of the Pu1–Pu2 pairs at 4.32 Å, none of the Pu2–Pu2 pairs at 4.39 Å and half at 6.11 Å", "energy_meV_per_magnetic_atom": 2.3}, {"order": "spins opposed in all of the Pu1–Pu2 pairs at 4.32 Å, all of the Pu2–Pu2 pairs at 4.39 Å and none at 6.11 Å", "energy_meV_per_magnetic_atom": 11.9}]}, "structure": {"cell": {"a": 8.638, "c": 8.774}, "sites": [["K", "8f", 0.25, 0.25, 0.25], ["Tl", "2a", 0, 0, 0], ["Pu", "2b", 0, 0, 0.5], ["Pu", "4c", 0, 0.5, 0], ["O", "4d", 0, 0.5, 0.25], ["O", "4e", 0, 0, 0.2887], ["O", "8h", 0.0418, 0.2927, 0], ["O", "8h", 0.2593, 0.5402, 0]], "relaxed_in": "r²SCAN+U (U = 1 eV on Pu)", "starting_structure": "a calculated one from the Alexandria database"}, "ground_state": {"method": "r²SCAN+U", "program": "dft", "energy_above_hull_meV_per_atom": 62}, "notes_on_the_results": {"notes": ["By their coarse meshes of k-points, the list's energies can be several meV off.", "The crystal's relaxation began in space group Im-3m with 20 atoms in the primitive cell, and didn't keep that symmetry.", "The pairs that O bridges at over 140° are Pu–O–Pu at 4.32 Å (162°) and 4.39 Å (180°).", "This is the lowest state found from ten collinear starts. The list's distances and energies, per Pu, are from rougher runs with fewer k-points, on the structure relaxed from parallel spins. With the two compared states relaxed and with the full k-points, the best other state of short period (spins opposed in half of the Pu1–Pu2 pairs at 4.32 Å, none of Pu2–Pu2 at 4.39 Å and half at 6.11 Å) lies 2.0 meV per Pu higher. An order that turns over less often, as with two layers up and two down, or unevenly, as with one spin in four, lies closer to parallel spins, at +1.1 meV per Pu with the full k-points, but isn't counted as the best other state. The list leaves out further states, from +3.0 up.", "The electrons with a U may settle in several states, and this is the lowest that a search found in this cell. The orbitals with a U have less symmetry than the starting structure, and the atoms were free to follow."]}}